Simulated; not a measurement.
{"material": "amorphous Al₅₉Si₄₁ oxide", "nominal_atomic_percent": {"Al": 21.81, "O": 63.03, "Si": 15.16}, "how_its_cells_were_made": "The learned potential PET-MAD-S 1.6 cooled 6 melts of about 100 atoms (starting temperature 3800 to 4400 K) at 83 to 97 K/ps, with its pressure corrected to DFT's, to 45% of their starting temperature, and then to 300 K in a few ps. VASP, in r²SCAN+rVV10 without spin, then relaxed each glass's atoms and volume at 0 K. Springs kept the hot anions from pairing. So fast a quench leaves more disorder than a real glass has, and the composition may really crystallise or unmix.", "cell": "Number 1 of 6. One cell's values scatter about the glass's.", "atoms_in_the_cell": {"Al": 22, "O": 63, "Si": 15}, "structure": {"method": "A learned potential's quench, last relaxed in r²SCAN+rVV10 by our DFT code.", "cubic_cell_side_angstrom": 10.75, "positions_angstrom": {"Al": [[10.0, 8.85, 9.48], [5.31, 6.66, 0.24], [5.03, 4.59, 9.19], [2.65, 1.72, 4.42], [1.64, 4.09, 2.27], [2.36, 8.87, 8.74], [10.54, 6.09, 0.47], [5.86, 8.82, 2.61], [3.39, 6.93, 2.28], [4.57, 8.01, 5.18], [0.48, 3.48, 0.08], [1.25, 0.53, 10.43], [7.25, 0.9, 5.62], [2.57, 1.24, 7.37], [3.63, 1.72, 9.81], [3.29, 10.41, 1.84], [4.7, 2.98, 5.58], [7.78, 7.49, 3.87], [7.97, 10.44, 10.03], [5.37, 10.48, 8.41], [5.6, 1.19, 3.07], [0.84, 1.15, 2.45]], "O": [[8.88, 9.1, 0.15], [0.16, 3.01, 5.69], [2.37, 3.72, 0.63], [6.83, 0.5, 4.03], [5.7, 2.47, 1.88], [5.01, 2.78, 10.07], [0.67, 7.43, 1.14], [7.87, 2.63, 8.29], [10.16, 7.5, 6.86], [5.12, 6.47, 9.16], [6.72, 7.67, 10.69], [6.11, 8.28, 4.31], [10.24, 7.12, 9.33], [3.31, 4.55, 9.11], [1.02, 5.3, 10.1], [6.31, 10.6, 9.83], [2.75, 8.63, 2.16], [2.7, 5.31, 2.88], [1.78, 7.4, 8.03], [8.69, 9.63, 8.53], [6.85, 8.0, 7.68], [0.65, 9.86, 9.42], [0.35, 5.15, 7.42], [9.9, 3.49, 9.76], [0.6, 1.83, 0.79], [9.44, 7.85, 4.18], [4.42, 1.85, 4.21], [6.33, 2.42, 6.12], [8.9, 6.48, 0.9], [5.87, 4.28, 7.74], [1.83, 0.71, 5.64], [8.8, 3.3, 4.08], [3.62, 6.95, 4.15], [4.48, 4.54, 4.85], [6.64, 10.51, 7.01], [7.63, 5.78, 4.04], [3.12, 0.59, 0.31], [8.88, 1.36, 5.87], [8.06, 4.46, 6.31], [4.19, 0.98, 8.26], [2.26, 10.08, 7.45], [7.56, 8.35, 2.28], [8.66, 9.32, 5.97], [2.63, 8.7, 10.45], [0.72, 9.1, 5.35], [1.93, 1.66, 9.07], [3.48, 9.36, 5.25], [1.67, 2.77, 3.34], [3.4, 6.22, 0.52], [4.71, 7.05, 6.59], [10.11, 5.35, 4.97], [2.4, 0.49, 3.08], [5.69, 4.87, 0.25], [4.47, 8.92, 8.41], [0.99, 10.18, 1.21], [0.12, 4.57, 1.52], [1.92, 5.12, 5.38], [3.18, 2.54, 6.3], [10.34, 1.18, 3.65], [7.55, 3.1, 0.11], [5.01, 10.35, 2.29], [8.97, 1.06, 10.13], [5.05, 7.41, 1.88]], "Si": [[5.29, 7.55, 7.97], [3.21, 5.4, 4.49], [0.34, 6.69, 7.95], [9.77, 2.15, 4.79], [0.46, 4.6, 5.89], [2.06, 9.85, 5.82], [6.02, 3.25, 0.55], [1.6, 8.68, 0.95], [7.12, 3.49, 7.16], [8.6, 4.75, 4.78], [8.6, 2.57, 9.75], [2.59, 5.07, 10.42], [8.05, 7.8, 0.79], [7.73, 9.28, 7.27], [10.01, 8.42, 5.54]]}}, "density": {"method": "The volume that VASP's r²SCAN+rVV10 gave after the learned potential's quench.", "known_error": "It was 4% from the measured density (root mean square) in 45 oxide glasses and dense films.", "g_per_cm3": 2.7}, "thermal_conductivity": {"method": "Calculated by the harmonic theory of Allen and Feldman, in r²SCAN+rVV10 without spin, by our plane-wave PAW DFT code. That relaxed the cell's atoms again at its volume, to 0.003 eV/Å, and found its force constants by perturbation theory, at 500 eV and Γ. They were interpolated to 4×4×4 wavevectors, with the long-ranged forces of the Born charges. A mode's diffusivity sums its couplings to the others by the heat flux, and we gave that sum's delta function a Gaussian's standard deviation of 1.5 meV, which is four spacings of the lower half of the modes. The modes have Bose–Einstein statistics, and the structure is frozen at every temperature. Anharmonicity, the long free paths of sound waves, any electrons' heat and a film's interfaces are left out.", "known_error": "It usually reads low, and it failed its check on films. For about 55 bulk oxide glasses at room temperature, it gave a median 0.8 of the measured value, and 0.65 to 1.1 for eight in ten. About a quarter of those were measured as diffusivities, which we multiplied by our own heat capacities. For 19 oxide and nitride films the median was 0.8 too, but that range was 0.5 to 1.6, and it predicted the changes between one laboratory's films no better than assuming none. In–Zn and In–Ga–Zn oxides read 0.45 to 0.75, and no oxide of Hf or Zr could be checked. Other temperatures are nearly unchecked, and the cold values can be much lower still, as Si₃N₄'s was at 100 K.", "at_300_k_w_per_m_k": 1.04, "along_x_y_and_z_at_300_k_w_per_m_k": [1.06, 1.06, 1.01], "by_temperature_w_per_m_k": {"100 K": 0.459, "150 K": 0.677, "200 K": 0.837, "250 K": 0.955, "300 K": 1.04, "400 K": 1.16, "500 K": 1.23, "600 K": 1.28}}, "dielectric_response": {"method": "Perturbation theory in r²SCAN+rVV10 by our DFT code, on a shifted 2×2×2 mesh, with the ions' part from the harmonic modes at Γ. One soft mode can dominate that part in a cell.", "known_error": "These weren't themselves checked against measurements. In 356 oxide cells both constants were a median 2% above those of a method in VASP, whose static constant erred by about 25% against measured oxides. That one was 1.6 to 1.8 times too high for five of nine films with much La or Zr, and only 0.4 to 0.6 of the four highest measured constants, those of Nb₂O₅, SrTa₂O₆, LaLuO₃ and a bismuth borate.", "electronic_dielectric_constant": 2.49, "static_dielectric_constant": 6.48, "mean_born_charges_e": {"Al": 2.71, "O": -1.7, "Si": 3.16}}, "run_times": ["r²SCAN+rVV10 relaxation, perturbation theory with a field and Allen–Feldman sums in our DFT code (100 atoms): 350 s on 16 vCPUs (AMD EPYC)."]}